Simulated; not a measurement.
{"subject": "A step of wet etching: the In–O bond of In(OH)₂(H₂O)–OSn(OH)₃, attacked in water by F⁻, with 3 further water molecules", "context": "The cluster is a free molecule that stands for one site of an oxide of In, Ga, Zn or Sn, such as IGZO or ITO, with no lattice to hold it. A metal starts with at most four neighbours here, fewer than it has in many solids, and so may react far more easily than its film. Its levels include its uptake of water, which is taken to be fast, so they aren't like for like with a nonmetal's. It can take up only the case's own few waters, which it shares with any second metal, so it may still have too few. The etchant is met in ammonium fluoride and buffered HF. Clusters and etchants are crossed systematically, so this needn't be a workable etch, and one step's rate isn't a film's etch rate.", "cluster_smiles": "[OH][Sn]([OH])([OH])[O:2][In:1]([OH])([OH])<-[OH2]", "etchant_smiles": "[F-:3]", "numbered_atoms": "1 is the centre, 2 leaves it, and 3 or an atom like it attacks. Protons on N, O, S and halogens are free to move, so the names are of the starting forms.", "total_charge": -1, "method": {"search": "A learned potential (OrbMol-v2), with a correction for the solvent that we fitted to DFT, searched at random for the complexes, intermediates and saddles, with protons passing directly or by way of the other molecules. It kept only paths on which the named etchant breaks the named bond, though a water may bind the centre too, and which leave the cluster's other bonds whole. So an attack by another of the molecules, on another bond or on a capping group may be faster. It also left out structures with a further bridge to a metal, which can be much lower. Most of that search ran on a quicker network that we taught to copy the potential, which then refined the lowest. A second search tried more of the waters on each metal, and other ways of sharing them and their protons, at the minima and saddles of the likelier paths, and a third did so again at those that then seemed to decide the barrier. DFT converged those that seemed clearly lower, and ωB97M-V chose among them. B3LYP-D4 binds each of a metal's ligands about 10 kJ/mol more weakly than ωB97M-V. That, and its liking for H₃O⁺, were then allowed for in choosing those forms, the paths and the side wells. All structures are closed shells, so no path by way of radicals, or of the solid's own electrons and holes, was searched.", "structures_and_vibrations": "B3LYP-D4 in PySCF, in a C-PCM continuum of water with SMD's radii (but at least 2 Å for metals), then converged the lowest candidates, followed each saddle downhill to both its ends by relaxations in short steps, and gave the vibrations, by differences of its forces. Its basis is def2-SVP on H to F, and def2-TZVP on heavier atoms without the main groups' f functions, with diffuse functions on N, chalcogens and halogens. Every structure, vibration and energy here is from DFT or beyond. ", "energies": "Final energies are single points by PySCF, in the def2-TZVPD basis with density fitting, in SMD's continuum of water at 25 °C, with SMD18's radii for Br and I and at least 2 Å for each metal. Elements past Kr have def2's scalar-relativistic core potentials, and there is no other relativity, no spin–orbit coupling and no counterpoise correction. The second continuum is C-PCM, with 1.2 times the van der Waals radii (1.32 Å for H, and at least 2.4 Å for metals) and no surface tensions. The values in a vacuum are on the same structures. There most ions with two or more negative charges don't bind their last electrons, which only the basis holds in. CCSD(T) is a composite estimate of its basis limit in a vacuum, with ωB97M-V's solvation energy added: Hartree–Fock in quadruple zeta, MP2's correlation extrapolated from triple and quadruple zeta (both by PySCF), and Psi4's DLPNO-CCSD(T) less its local MP2 in triple zeta, with its normal cut-offs, but for a tight one on pairs and looser ones on triples. The bases are jun-cc-pV(n+d)Z for H, B to F and Al to Cl, cc-pwCVnZ for the d block, and aug-cc-pwCVnZ less its highest diffuse shell for the heavier p block, with core potentials from Cu on. The d block's outer cores and the heavier p block's d shells are correlated, and other cores are frozen. On 14 small reactions of ours, the local approximation was 0.014 eV (0.6% of their mean size) from canonical CCSD(T) on average, and at most 0.04 eV (3%), and bound every complex a little too weakly.", "charges_and_bond_orders": "Charges, Wiberg's bond orders (both in intrinsic atomic orbitals) and frontier levels are ωB97M-V's in SMD. Atoms are numbered by their lines in that point's own structure, and angles are in degrees.", "free_energies": "A free energy adds to each method's energy the zero-point and thermal terms of a rigid rotor and harmonic oscillator, with Grimme's free-rotor entropy for soft modes, at 1 mol/L. Each state is the lowest arrangement that was found for it, with no symmetry number or entropy of conformers, so values are for one bond. Changes of conformer and of hydrogen bonds, the moves of protons away from an intermediate's centre or within the reactants' and products' complexes, and a metal's uptake of water are all taken to be fast.", "barriers_and_rates": "The barrier is the largest rise in free energy along the path, from the separate reactants, their complex, or any intermediate that is reached before that rise's top. B3LYP-D4, with estimated thermal terms, judges which minima off the path are so reached. But where such a minimum seemed deep enough to raise the barrier, and its way in lay within about 30 kJ/mol of that top, ωB97M-V at 25 °C settles it for all methods. Every method's barrier is along the path that is lowest by ωB97M-V, which needn't be its own lowest. Rates are Eyring's, with no tunnelling or recrossing. The continuum is that of pure water at 25 °C at every temperature, which is a rough stand-in for a hot or concentrated bath, and its own entropy is counted in the energy. Bringing molecules together costs a gas's entropy here, so a barrier from the separate reactants probably grows too fast with temperature, by roughly 15 kJ/mol in 100 K, and these rates give no reliable activation energy."}, "known_errors": "These calculations missed their check against measurements, in every method. On 31 measured rates of molecules in water, ωB97M-V's barriers are 13 kJ/mol (17%) off on average, which is over a hundredfold in rate. It orders 49 of 53 clearly different pairs of molecules' rates rightly, but its differences are about as far off as the measured ones are large. Against 19 etch rates of Si, Ge and their compounds, each taken as one site's barrier, it's 27 kJ/mol (30%) off, and orders only 16 of 21 clear pairs rightly, so it doesn't predict selectivities. Its 22 activation energies are 30 kJ/mol (51%) too low on average. No molecule tested an oxidation, fluoride's attack on Si, or any bond of Si or Ge but Si–O, and nothing tested HfO₂, ZrO₂, a low-k film or any III–V compound but AlN. For metals, ωB97M-V's barriers are 15 kJ/mol (29%) too low on average for eight exchanges on dissolved Al and Ga. Against nine etch rates of metals' oxides they are 44 (54%) too low, and order only 8 of 14 clear pairs rightly. In our own tests, three new searches in place of the one, with an earlier and less thorough way of following them up, moved 102 barriers by 4 kJ/mol (6%) on average, 13 of them by over 10, and by at most 26. Converging and vibrating the structures again in a triple-zeta basis on every atom moved 21 smaller cases' barriers by 1.2 kJ/mol (1.4%) on average, and by at most 4. The forces leave out the grid's response. Adding it, on a finer grid, moved 34 structures' free energies by 0.3 kJ/mol on average (0.4% of a typical barrier), and by at most 3.", "separate_reactants": {"about": "The zero of every level is the cluster alone at 1 mol/L, and the etchant together with its waters at 1 mol/L, each in the continuum. Its metal has taken up no more water there, so the other levels include any that it then binds.", "cluster": {"centre": "In2", "centre's_charge": 1.65, "centre's_neighbours": [{"atoms": "In2–O5", "group": "O(Sn), which leaves", "length_ang": 2.065, "bond_order": 0.54, "charge": -1.06, "hydrogen_bonds_accepted": 0}, {"atoms": "In2–O1", "group": "OH", "length_ang": 2.043, "bond_order": 0.62, "charge": -0.99, "hydrogen_bonds_accepted": 0, "angle_from_the_leaving_atom": 113}, {"atoms": "In2–O3", "group": "OH", "length_ang": 2.045, "bond_order": 0.61, "charge": -0.99, "hydrogen_bonds_accepted": 0, "angle_from_the_leaving_atom": 114}, {"atoms": "In2–O4", "group": "OH₂", "length_ang": 2.231, "bond_order": 0.3, "charge": -0.74, "hydrogen_bonds_accepted": 0, "angle_from_the_leaving_atom": 101}], "highest_filled_eV": -10.721, "lowest_empty_eV": -0.364}, "etchant_with_its_waters": {"molecules": "F⁻ + 3 H₂O", "highest_filled_eV": -11.043, "imaginary_modes_counted_as_real_per_cm": ["44i"]}}, "mechanism": "binding first: the metal takes a new group, beside its waters or in place of one, and the bond breaks afterwards", "lowest_path_found": [{"point": "the reactants' complex", "molecules": "InSnH₁₃O₁₀ + F⁻", "free_energy_at_25_C_kJ_per_mol": {"ωB97M-V": -83.6, "PBE0-D3(BJ)": -68.1, "r²SCAN-D4": -97.4, "LC-ωPBE-D3(BJ)": -74.3, "ωB97M-V in C-PCM": -105.0}, "energy_without_thermal_terms_by_ωB97M-V_kJ_per_mol": -174.6, "centre": "In6", "centre's_charge": 1.62, "centre's_neighbours": [{"atoms": "In6–O5", "group": "OH(Sn), which leaves", "length_ang": 2.139, "bond_order": 0.39, "charge": -0.89, "hydrogen_bonds_accepted": 0}, {"atoms": "In6–O7", "group": "OH₂", "length_ang": 2.252, "bond_order": 0.3, "charge": -0.76, "hydrogen_bonds_accepted": 0, "angle_from_the_leaving_atom": 85}, {"atoms": "In6–O8", "group": "OH", "length_ang": 2.044, "bond_order": 0.63, "charge": -0.98, "hydrogen_bonds_accepted": 0, "angle_from_the_leaving_atom": 121}, {"atoms": "In6–O11", "group": "OH₂", "length_ang": 2.285, "bond_order": 0.27, "charge": -0.76, "hydrogen_bonds_accepted": 0, "angle_from_the_leaving_atom": 84}, {"atoms": "In6–O13", "group": "OH", "length_ang": 2.083, "bond_order": 0.5, "charge": -0.94, "hydrogen_bonds_accepted": 1, "angle_from_the_leaving_atom": 108}]}, {"point": "saddle 1", "what": "Between the two ends of its descents, In6–F10 forms.", "unstable_mode_per_cm": "93i", "that_mode_mostly_changes": ["In6–F10"], "free_energy_at_25_C_kJ_per_mol": {"ωB97M-V": -63.0, "PBE0-D3(BJ)": -42.6, "r²SCAN-D4": -74.1, "LC-ωPBE-D3(BJ)": -51.6, "ωB97M-V in C-PCM": -85.3}, "energy_without_thermal_terms_by_ωB97M-V_kJ_per_mol": -144.6, "centre": "In6", "centre's_charge": 1.58, "centre's_neighbours": [{"atoms": "In6–O5", "group": "OH(Sn), which leaves", "length_ang": 2.145, "bond_order": 0.39, "charge": -0.88, "hydrogen_bonds_accepted": 0}, {"atoms": "In6–O7", "group": "OH₂", "length_ang": 2.247, "bond_order": 0.29, "charge": -0.76, "hydrogen_bonds_accepted": 0, "angle_from_the_leaving_atom": 85}, {"atoms": "In6–O8", "group": "OH", "length_ang": 2.069, "bond_order": 0.57, "charge": -1.01, "hydrogen_bonds_accepted": 0, "angle_from_the_leaving_atom": 103}, {"atoms": "In6–F10", "group": "F", "length_ang": 2.786, "bond_order": 0.1, "charge": -0.69, "hydrogen_bonds_accepted": 2, "angle_from_the_leaving_atom": 79}, {"atoms": "In6–O11", "group": "OH", "length_ang": 2.063, "bond_order": 0.58, "charge": -1.01, "hydrogen_bonds_accepted": 0, "angle_from_the_leaving_atom": 149}, {"atoms": "In6–O13", "group": "OH₂", "length_ang": 2.342, "bond_order": 0.23, "charge": -0.76, "hydrogen_bonds_accepted": 0, "angle_from_the_leaving_atom": 82}]}, {"point": "intermediate 1", "what": "an intermediate with the bond whole, and a new group other than water on the metal", "molecules": "InSnH₁₃O₁₀F⁻", "free_energy_at_25_C_kJ_per_mol": {"ωB97M-V": -105.5, "PBE0-D3(BJ)": -80.7, "r²SCAN-D4": -115.2, "LC-ωPBE-D3(BJ)": -93.4, "ωB97M-V in C-PCM": -130.9}, "energy_without_thermal_terms_by_ωB97M-V_kJ_per_mol": -184.4, "centre": "In6", "centre's_charge": 1.6, "centre's_neighbours": [{"atoms": "In6–O5", "group": "OH(Sn), which leaves", "length_ang": 2.156, "bond_order": 0.38, "charge": -0.89, "hydrogen_bonds_accepted": 0}, {"atoms": "In6–O7", "group": "OH₂", "length_ang": 2.245, "bond_order": 0.29, "charge": -0.77, "hydrogen_bonds_accepted": 0, "angle_from_the_leaving_atom": 88}, {"atoms": "In6–O8", "group": "OH₂", "length_ang": 2.332, "bond_order": 0.23, "charge": -0.72, "hydrogen_bonds_accepted": 0, "angle_from_the_leaving_atom": 84}, {"atoms": "In6–F10", "group": "F", "length_ang": 2.085, "bond_order": 0.42, "charge": -0.74, "hydrogen_bonds_accepted": 0, "angle_from_the_leaving_atom": 89}, {"atoms": "In6–O11", "group": "OH", "length_ang": 2.081, "bond_order": 0.56, "charge": -1.02, "hydrogen_bonds_accepted": 0, "angle_from_the_leaving_atom": 171}, {"atoms": "In6–O13", "group": "OH₂", "length_ang": 2.248, "bond_order": 0.29, "charge": -0.77, "hydrogen_bonds_accepted": 0, "angle_from_the_leaving_atom": 85}]}, {"point": "saddle 2", "what": "Between the two ends of its descents, In6–O5 breaks.", "unstable_mode_per_cm": "62i", "that_mode_mostly_changes": ["O5–In6"], "free_energy_at_25_C_kJ_per_mol": {"ωB97M-V": -63.6, "PBE0-D3(BJ)": -45.4, "r²SCAN-D4": -76.8, "LC-ωPBE-D3(BJ)": -54.1, "ωB97M-V in C-PCM": -92.2}, "energy_without_thermal_terms_by_ωB97M-V_kJ_per_mol": -146.5, "centre": "In6", "centre's_charge": 1.61, "centre's_neighbours": [{"atoms": "In6–O5", "group": "OH(Sn), which leaves", "length_ang": 3.016, "bond_order": 0.07, "charge": -0.88, "hydrogen_bonds_accepted": 1}, {"atoms": "In6–O7", "group": "OH₂", "length_ang": 2.242, "bond_order": 0.29, "charge": -0.76, "hydrogen_bonds_accepted": 0, "angle_from_the_leaving_atom": 55}, {"atoms": "In6–O8", "group": "OH", "length_ang": 2.094, "bond_order": 0.49, "charge": -0.92, "hydrogen_bonds_accepted": 1, "angle_from_the_leaving_atom": 79}, {"atoms": "In6–F10", "group": "F", "length_ang": 2.078, "bond_order": 0.42, "charge": -0.73, "hydrogen_bonds_accepted": 0, "angle_from_the_leaving_atom": 82}, {"atoms": "In6–O11", "group": "OH₂", "length_ang": 2.25, "bond_order": 0.29, "charge": -0.76, "hydrogen_bonds_accepted": 0, "angle_from_the_leaving_atom": 82}, {"atoms": "In6–O13", "group": "OH", "length_ang": 2.066, "bond_order": 0.58, "charge": -1.01, "hydrogen_bonds_accepted": 0, "angle_from_the_leaving_atom": 161}]}, {"point": "the products' complex", "molecules": "SnH₇O₆⁻ + InH₆O₄F", "free_energy_at_25_C_kJ_per_mol": {"ωB97M-V": -75.7, "PBE0-D3(BJ)": -60.9, "r²SCAN-D4": -89.1, "LC-ωPBE-D3(BJ)": -68.6, "ωB97M-V in C-PCM": -102.3}, "energy_without_thermal_terms_by_ωB97M-V_kJ_per_mol": -151.6, "centre": "In6", "centre's_charge": 1.64, "centre's_neighbours": [{"atoms": "In6–O5", "group": "OH₂(Sn), which leaves", "length_ang": 3.754, "bond_order": 0, "charge": -0.74, "hydrogen_bonds_accepted": 0}, {"atoms": "In6–O7", "group": "OH", "length_ang": 2.088, "bond_order": 0.49, "charge": -0.92, "hydrogen_bonds_accepted": 1}, {"atoms": "In6–O8", "group": "OH₂", "length_ang": 2.19, "bond_order": 0.33, "charge": -0.77, "hydrogen_bonds_accepted": 0}, {"atoms": "In6–F10", "group": "F", "length_ang": 2.09, "bond_order": 0.41, "charge": -0.74, "hydrogen_bonds_accepted": 0}, {"atoms": "In6–O11", "group": "OH₂", "length_ang": 2.251, "bond_order": 0.29, "charge": -0.77, "hydrogen_bonds_accepted": 0}, {"atoms": "In6–O13", "group": "OH", "length_ang": 2.06, "bond_order": 0.6, "charge": -1.0, "hydrogen_bonds_accepted": 0}]}], "barrier": {"at_25_C_kJ_per_mol": {"ωB97M-V": 41.8, "PBE0-D3(BJ)": 35.3, "r²SCAN-D4": 38.5, "LC-ωPBE-D3(BJ)": 39.3, "ωB97M-V in C-PCM": 38.7}, "range_over_the_methods_kJ_per_mol": 6.5, "that_range_as_percent_of_ωB97M-V's_barrier": 16, "by_ωB97M-V_it_runs": "from intermediate 1 to saddle 2", "its_parts_by_ωB97M-V_kJ_per_mol": {"energy_in_a_vacuum": -11.2, "the_continuum": 49.0, "zero_point_energy": -0.3, "thermal_enthalpy": -4.0, "minus_T_times_entropy": 8.3}, "the_same_rise_by_the_structures'_B3LYP-D4_kJ_per_mol": 37.3}, "rates": [{"celsius": 25, "barrier_by_ωB97M-V_kJ_per_mol": 41.8, "log10_of_the_rate_per_second_with_1_mol_per_L_of_etchant": {"ωB97M-V": 5.5, "PBE0-D3(BJ)": 6.6, "r²SCAN-D4": 6.1, "LC-ωPBE-D3(BJ)": 5.9, "ωB97M-V in C-PCM": 6.0}}, {"celsius": 80, "barrier_by_ωB97M-V_kJ_per_mol": 43.2, "log10_of_the_rate_per_second_with_1_mol_per_L_of_etchant": {"ωB97M-V": 6.5, "PBE0-D3(BJ)": 7.4, "r²SCAN-D4": 7.0, "LC-ωPBE-D3(BJ)": 6.9, "ωB97M-V in C-PCM": 6.9}}], "net_reaction": {"about": "That bond's reaction with the neutral reagent, between separate molecules in the continuum with no explicit water, each at 1 mol/L but for water, which is pure. Against eight measured equilibria, ωB97M-V's net reactions are 28 kJ/mol (109%) too favourable for the four in which HF replaces a borate's OH, and 6 (47%) off on average for the rest. Against the NBS tables (Wagman et al., J. Phys. Chem. Ref. Data 11, Suppl. 2, 1982), ωB97M-V in SMD hydrates a lone HF 14 kJ/mol (43%) too weakly, and a water 4 kJ/mol (16%) too strongly, which by itself makes the side with HF too high.", "smiles": "F + [OH][In]([OH])(<-[OH2])[O][Sn]([OH])([OH])[OH] >> [OH][In]([OH])(<-[OH2])[F] + [OH][Sn]([OH])([OH])[OH]", "free_energy_at_25_C_kJ_per_mol": {"ωB97M-V": -43.4, "PBE0-D3(BJ)": -39.4, "r²SCAN-D4": -41.5, "LC-ωPBE-D3(BJ)": -44.3, "CCSD(T)": -36.9, "ωB97M-V in C-PCM": -36.3}, "energy_without_thermal_terms_by_ωB97M-V_kJ_per_mol": -18.6}, "other_saddles_or_held_points": {"about": "These are the structures' own B3LYP-D4 energies, with no thermal terms, above the reactants' complex. None is on the paths above.", "list": [{"between": ["the products' complex", "an intermediate with the bond whole, and a new group other than water on the metal"], "is_a_saddle": false, "energy_kJ_per_mol": 54.8, "changing_bonds_ang": ["O–In 3.68"]}, {"between": ["intermediate 1", "an intermediate with the bond whole, and a new group other than water on the metal"], "is_a_saddle": true, "energy_kJ_per_mol": 56.2, "changing_bonds_ang": ["Sn–O 2.31", "O–H 1.44", "O–H 1.28", "O–H 1.15", "O–H 1.07"]}]}, "starts_in_the_search": 11514, "series": ["In(OH)₂(H₂O) bound to a metal through O, in which what changes is the group that leaves", "In(OH)₂(H₂O)–OSn(OH)₃ with each etchant"], "structures_ang": {"the separate cluster": ["O 2.135 0.627 2.503", "In 0.316 -0.018 1.835", "O -1.032 -0.760 3.182", "O 0.867 -1.789 0.595", "O -0.501 1.229 0.406", "Sn -0.664 0.874 -1.496", "O 0.386 2.025 -2.724", "O -2.467 1.193 -2.258", "O -0.155 -1.062 -1.714", "H 2.230 0.404 3.443", "H -1.922 -0.691 2.802", "H 0.567 -1.637 -0.353", "H 1.827 -1.939 0.563", "H 1.318 2.087 -2.452", "H -3.153 0.721 -1.757", "H 0.247 -1.264 -2.576"], "the reactants' complex": ["O -1.467 1.389 -2.789", "Sn 0.131 0.880 -1.616", "O 0.254 2.797 -0.926", "O 1.577 1.050 -3.062", "O -1.141 0.452 0.085", "In -0.666 -0.975 1.605", "O -0.041 0.821 2.812", "O -2.054 -1.536 2.997", "O 1.849 0.429 -0.269", "F 1.543 2.225 1.494", "O -1.165 -2.504 -0.017", "O -0.090 -1.159 -1.928", "O 1.326 -1.536 1.368", "H -1.778 0.613 -3.279", "H 0.659 2.788 -0.034", "H 1.154 1.217 -3.918", "H 0.626 1.417 2.303", "H -2.436 -2.390 2.740", "H 1.852 1.151 0.440", "H 1.729 -0.420 0.272", "H -0.759 -2.056 -0.841", "H 0.378 0.595 3.658", "H -1.428 1.293 0.474", "H 0.689 -1.533 -2.368", "H -2.117 -2.579 -0.189", "H 1.375 -2.428 0.990"], "saddle 1": ["O 0.441 2.487 2.312", "Sn 0.198 0.497 1.886", "O -1.827 0.670 1.462", "O -0.100 -0.027 3.840", "O 0.577 0.851 -0.191", "In -0.197 0.040 -2.021", "O -2.202 0.271 -1.033", "O -0.215 1.670 -3.294", "O -0.200 -1.609 1.289", "F 0.849 -2.251 -0.827", "O -0.861 -1.605 -3.076", "O 2.160 -0.068 1.962", "O 2.044 -0.583 -2.298", "H 0.567 2.994 1.496", "H 2.226 -0.908 -3.195", "H -1.002 0.197 4.114", "H -2.112 0.433 -0.023", "H -2.750 -0.522 -1.142", "H -1.148 -1.793 1.196", "H 0.248 -1.899 0.398", "H -0.475 -2.359 -2.601", "H -2.141 1.552 1.715", "H 1.521 1.043 -0.309", "H 2.444 -0.142 2.886", "H 0.083 2.455 -2.809", "H 1.873 -1.393 -1.737"], "intermediate 1": ["O 0.200 -1.726 2.865", "Sn 0.093 0.153 2.011", "O 2.076 0.495 2.473", "O -0.522 1.114 3.731", "O 0.730 -0.740 0.149", "In -0.001 -0.629 -1.877", "O -2.088 -0.799 -1.067", "O 2.255 -0.377 -2.413", "O -0.046 1.968 0.973", "F 0.213 -2.697 -2.032", "O -0.544 -0.235 -3.847", "O -1.876 -0.233 1.394", "O -0.022 1.594 -1.535", "H -0.664 -2.160 2.795", "H -0.044 1.795 -0.520", "H -0.611 0.469 4.449", "H -2.707 -0.190 -1.500", "H 2.788 -0.136 -1.636", "H 0.697 2.542 1.215", "H -2.063 -0.537 -0.065", "H 2.416 0.327 -3.063", "H 2.635 0.221 1.730", "H 1.030 -1.645 0.326", "H -2.468 0.480 1.679", "H -0.671 -1.073 -4.315", "H -0.803 2.020 -1.920"], "saddle 2": ["O 2.392 2.185 -0.905", "Sn 1.172 0.620 -1.463", "O 2.646 -0.397 -2.466", "O 0.472 1.527 -3.173", "O -0.372 1.301 -0.252", "In -1.521 -0.443 1.924", "O -2.660 0.334 0.156", "O 0.509 -0.460 2.439", "O 2.016 -0.294 0.407", "F -1.923 1.408 2.780", "O -1.016 -2.081 0.468", "O -0.023 -1.073 -1.645", "O -2.806 -1.698 2.944", "H 2.290 2.902 -1.550", "H 3.457 0.133 -2.479", "H -0.351 2.001 -2.979", "H -1.851 0.813 -0.238", "H 0.709 0.272 3.042", "H 2.367 -1.186 0.257", "H 1.391 -0.357 1.235", "H -0.372 -2.700 0.846", "H -2.909 -0.363 -0.474", "H -0.219 2.211 0.044", "H 0.409 -1.742 -2.198", "H -0.582 -1.703 -0.390", "H -3.224 -1.210 3.670"], "the products' complex": ["O 2.432 2.192 -1.324", "Sn 1.314 0.485 -1.594", "O 2.792 -0.635 -2.472", "O 0.538 1.120 -3.394", "O -0.345 1.630 -0.614", "In -1.763 -0.691 1.973", "O -2.373 0.404 0.303", "O 0.361 -0.324 2.362", "O 1.845 -0.050 0.351", "F -2.205 0.787 3.384", "O -1.002 -2.194 0.480", "O 0.043 -1.155 -1.593", "O -2.660 -2.268 2.949", "H 2.358 2.748 -2.115", "H 3.592 -0.098 -2.581", "H -0.163 1.771 -3.241", "H -3.016 1.081 0.566", "H 0.511 0.456 2.920", "H 2.523 -0.743 0.342", "H 0.963 -0.210 1.514", "H -0.349 -2.809 0.848", "H -1.170 1.122 -0.242", "H -0.038 2.219 0.093", "H -0.571 -1.121 -2.342", "H -0.570 -1.770 -0.353", "H -3.049 -1.949 3.777"]}, "run_times": ["search by a learned potential (OrbMol-v2) plus a model of solvation (26 atoms): 934 s on 32 vCPUs (AMD EPYC).", "convergence of saddles, with the descents to their ends, by B3LYP-D4 in C-PCM water, in PySCF, 5 runs (26 atoms): 522 to 1,312 s each on 16 vCPUs (AMD EPYC, Intel Xeon).", "relaxation of the lowest candidates by B3LYP-D4 in C-PCM water, in PySCF, 4 runs (26 atoms): 240 to 477 s each on 16 vCPUs (AMD EPYC, Intel Xeon).", "search by a learned potential (OrbMol-v2) plus a model of solvation, 5 runs (10 to 26 atoms): 97 to 1,636 s each on 16 vCPUs (AMD EPYC, Intel Xeon).", "vibrations by B3LYP-D4 in C-PCM water, in PySCF, 6 runs (26 atoms): 566 to 977 s each on 32 vCPUs (AMD EPYC).", "def2-TZVPD single points in PySCF, in four functionals in SMD water, and in ωB97M-V also in C-PCM and a vacuum, 9 runs (26 atoms): 605 to 914 s each on 8 vCPUs (AMD EPYC, Intel Xeon).", "relaxation of the lowest candidates by B3LYP-D4 in C-PCM water, in PySCF (16 atoms): 409 s on 8 vCPUs (Intel Xeon).", "vibrations by B3LYP-D4 in C-PCM water, in PySCF (16 atoms): 333 s on 16 vCPUs (AMD EPYC).", "relaxation of the lowest candidates by B3LYP-D4 in C-PCM water, in PySCF, 5 runs (2 to 10 atoms): 12 to 149 s each on 4 vCPUs (AMD EPYC, Intel Xeon).", "vibrations by B3LYP-D4 in C-PCM water, in PySCF, 4 runs (2 to 10 atoms): 7 to 149 s each on 4 vCPUs (AMD EPYC, Intel Xeon).", "search by a learned potential (OrbMol-v2) plus a model of solvation, 3 runs (2 to 9 atoms): 11 to 143 s each on 4 vCPUs (AMD EPYC).", "def2-TZVPD single points in PySCF, in four functionals in SMD water, and in ωB97M-V also in C-PCM and a vacuum, 5 runs (2 to 16 atoms): 11 to 436 s each on 4 vCPUs (AMD EPYC, Intel Xeon)."]}